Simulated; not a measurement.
{"formula": "Fe3Ge2", "space_group": "P-6m2", "property": "relaxed structure and formation energy", "method": {"name": "r²SCAN", "program": "dft", "known_error": "On magnetic metals in our tests, it missed measured formation enthalpies by 0.08 eV per atom and volumes by 2% on average. Its competing phases and elements may have used one too. Put on one zero, their energies agreed within 0.13 meV per atom in nine of ten, but about one magnetic run in fifty ended in another state."}, "notes": ["A learned potential took the relaxation's first steps, and DFT finished it. No distortion of lower symmetry was looked for, except any that an order of spins or orbitals brings, so the crystal may be unstable against one.", "The hull is built from a list of measured and predicted phases of these elements, in the same method. Most of those were relaxed by a learned potential and then loosely by DFT, which in a few left the potential's cell as it was.", "In our tests the cohesive energies of 22 transition metals missed by 0.4 eV per atom on average, and a compound carries its elements' errors in proportion.", "The states at the Fermi level are averaged over about 0.1 eV.", "A label such as Fe1 counts that element's sites, in the structure's order.", "The formation energy is relative to ferromagnetic bcc Fe and diamond Ge.", "The relaxed crystal is itself among the listed phases, one from the Materials Project.", "r²SCAN puts the magnetic metals Cr, Fe and Co too low in energy beside many of their compounds, so one that has been made can seem unstable, most of all where that element is among its competing phases. In our tests, the formation energies of CoSb, Co₂P, Zr₂Co, HfCo₂, FeGe, FeSi and Cr₃Si lay about 0.1 to 0.2 eV per atom above measured ones, but those of Pt's alloys with Cr or Fe (CrPt₃, FePt, FePt₃ and Fe₃Pt) lay about as far below.", "r²SCAN can give a metal moments that are too large, or that the real one lacks, and can choose the wrong order."], "structure": {"cell": {"a": 4.003, "c": 4.955}, "sites": [["Fe", "1a", 0, 0, 0], ["Fe", "2h", "1/3", "2/3", 0.2565], ["Ge", "1b", 0, 0, 0.5], ["Ge", "1e", "2/3", "1/3", 0]], "relaxed_in": "r²SCAN", "before_relaxation": {"source": "a calculated one from the Alexandria database", "space_group": "P-6m2", "cell": {"a": 3.999, "c": 4.911}, "sites": [["Fe", "1a", 0, 0, 0], ["Fe", "2h", "1/3", "2/3", 0.2544], ["Ge", "1b", 0, 0, 0.5], ["Ge", "1e", "2/3", "1/3", 0]]}}, "values": {"formation_energy_eV_per_atom": 0.033, "energy_above_hull_meV_per_atom": 94, "cohesive_energy_eV_per_atom": 4.32, "band_gap_eV": 0.0, "states_at_fermi_level_per_eV_per_atom": 0.48, "unenhanced_sommerfeld_coefficient_mJ_per_K2_per_mol_of_atoms": 1.12, "density_g_per_cm3": 7.55, "volume_Å3_per_atom": 13.75, "magnetic_order": "ferromagnetic", "kind_of_order_is_decided_in_this_method": true, "net_moment_μB_per_formula_unit": 6.99, "dimensions_of_bonding": 3, "is_polar": false, "nearest_neighbours_Å": {"Fe–Ge": 2.31, "Fe–Fe": 2.41}, "neighbours": {"Fe1": "5 Ge (3 at 2.31 and 2 at 2.48 Å) and 6 Fe at 2.64 Å", "Fe2": "5 Fe (1 at 2.41, 1 at 2.54 and 3 at 2.64 Å) and 6 Ge (3 at 2.61 and 3 at 2.64 Å)", "Ge1": "8 Fe (2 at 2.48 and 6 at 2.61 Å)", "Ge2": "9 Fe (3 at 2.31 and 6 at 2.64 Å)"}, "shortest_distances_of_other_pairs_Å": {"Ge–Ge": 3.39}, "lowest_mixture_of_other_formulas": [{"formula": "Fe3Ge", "space_group": "Pm-3m", "share_of_atoms": 0.8, "formation_energy_eV_per_atom": -0.075, "structure_is_from": "the Materials Project"}, {"formula": "Ge", "share_of_atoms": 0.2}], "energy_above_that_mixture_meV_per_atom": 94}, "measured": ["Measured on Fe1.5Ge (alloy, Ni2In type, P63/mmc): saturation moment per atom 0.84 μB."], "notes_on_the_results": {"notes": ["Another structure of this formula, one built by analogy with a form of Fe₃Sn₂, in space group R-3m, lies 70 meV per atom below the crystal. That structure has a formation energy of −0.036 eV per atom and 13.8 Å³ per atom, and is listed with 10 atoms in its primitive cell. On its own mesh of k-points, that structure's gap is zero in r²SCAN."]}, "run_times": {"relaxation_and_ground_state": ["The learned potential PET-OMat, first guess at the structure, which DFT may not use (5 atoms): 14 s on 4 vCPUs (AMD EPYC).", "r²SCAN single point, 18 runs: from 7 s (5 atoms, 180 k-points, spin-polarised) to 38 s (5 atoms, 1,440 k-points, spin-polarised) on 4 vCPUs, summing to 4.8 min.", "r²SCAN single point, 5 runs (spin-polarised): from 7 s (10 atoms, 432 k-points, light settings) to 48 s (20 atoms, 320 k-points) on 16 vCPUs, summing to 1.8 min.", "r²SCAN relaxation (5 atoms, 800 k-points, spin-polarised, 6 steps): 21 s on 4 vCPUs (AMD EPYC 9R14).", "r²SCAN relaxation, 2 runs (10 atoms, spin-polarised, 6 steps): 13 s (280 k-points) and 14 s (324 k-points) on 16 vCPUs (AMD EPYC).", "r²SCAN relaxation, 2 runs (spin-polarised): 5 s (20 atoms, 144 k-points, 7 steps) and 5 s (10 atoms, 280 k-points, 9 steps) on one H100 GPU.", "r²SCAN single point (5 atoms, 800 k-points, spin-polarised, light settings): 78 s on 4 vCPUs (AMD EPYC 9R45).", "r²SCAN single point with band energies (5 atoms, 1,440 k-points, bands at 228 k-points, spin-polarised): 21 s on 16 vCPUs (Intel Xeon).", "Together these used 68 vCPU-minutes and 10 s of an H100."]}}